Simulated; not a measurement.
{"formula": "Y2MgCoO6", "space_group": "R-3", "property": "band gap", "method": {"name": "HSE06, without phonons or spin–orbit coupling", "program": "dft", "known_error": "In our tests on 44 magnetic insulators of 3d metals, HSE06 missed the measured gap, mostly an edge of absorption, by 0.7 eV on average, and was usually too wide."}, "notes": ["Whether the gap is direct is judged in the zone of the magnetic cell, which is twice as large as the crystal's primitive cell and folds its bands.", "Excitations within a partly filled d shell can absorb light far below this gap.", "The remaining notes are on the crystal's structure and ground state.", "r²SCAN+U can choose the wrong magnetic order, or give one to a crystal that really has none."], "values": {"band_gap_eV": 2.7, "gap_type": "direct", "least_direct_gap_eV": 2.7, "sizes_of_the_largest_moments_within_atomic_spheres_μB": {"Co": 0.97}}, "structure": {"cell": {"a": 5.401, "c": 12.645}, "sites": [["Y", "6c", 0, 0, 0.2568], ["Mg", "3a", 0, 0, 0], ["Co", "3b", 0, 0, 0.5], ["O", "18f", 0.02, 0.4229, 0.2499]], "relaxed_in": "r²SCAN+U (U = 2.3 eV on Co)", "starting_structure": "a calculated one from the Alexandria database"}, "ground_state": {"method": "r²SCAN+U", "program": "dft", "energy_above_hull_meV_per_atom": 59, "band_gap_eV": 1.74, "magnetic_order": "antiferromagnetic"}, "run_times": {"this_property": ["HSE06 single point (20 atoms, 32 k-points, spin-polarised): 32 s on 16 vCPUs (AMD EPYC)."]}}